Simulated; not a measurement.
{"formula": "Nb3Pt4Al2", "space_group": "C2/m", "property": "optical response and colour of a metal", "method": {"name": "r²SCAN", "program": "dft", "known_error": "In our tests on 21 metals, its reflectance near 633 nm missed the measured one by 4 percentage points in the median, but by 19 to 28 in copper, TiN and AuAl₂, and in an earlier test by 38 in VN."}, "notes": ["The spectrum is that of independent particles, without local fields or spin–orbit coupling. The free electrons' damping isn't calculated, but taken as 0.1 eV. The transitions between bands are smeared by 0.1 eV, and their lifetimes, which would smooth peaks and dips, are left out.", "A reflectance is a flat surface's at normal incidence, and the colour is that of its mirror reflection in daylight. They and ε are means over polarisations. The film is free-standing and has that mean ε, and the sunlight is AM1.5G. The sphere is far smaller than the wavelength, and a value for a range is a mean over photon energy.", "The lowest plasmon is taken as the first energy at which ε₁ rises through zero with an ε₂ under 2, or under 5 if that zero is sharp. The strongest peak of energy loss can lie far higher. Over 8 eV ε₁ often grazes zero, so the plasmon can be many eV wide, and another zero could have counted. Its energy hasn't been tested against measurement."], "values": {"unscreened_plasma_energy_of_free_electrons_eV": 4.27, "least_unscreened_plasma_energy_over_polarisations_eV": 2.69, "polarisation_of_plasmon_and_onset": "in the direction in which the crystal conducts best", "lowest_plasmon_eV": 16.3, "interband_onset_eV": null, "reflectance_percent": {"450 nm": 60, "550 nm": 59, "633 nm": 61, "650 nm": 62}, "permittivity_at_633_nm": {"ε1": -2.2, "ε2": 30}, "interband_ε2": {"0.5 eV": 48, "0.75 eV": 41, "1 eV": 40, "1.25 eV": 40, "1.5 eV": 42, "2 eV": 29, "3 eV": 17, "5 eV": 11}, "plasmonic_quality_−ε1/ε2_at_633_nm": 0.07, "colour_CIELAB": {"L*": 82, "a*": 1, "b*": 0, "C*": 1}, "sunlight_absorbed_by_an_opaque_piece_percent": 39, "daylight_through_a_10_nm_film_percent": 16, "width_of_hyperbolic_range_eV": 0.0, "absorption_of_a_small_sphere_in_water_um2_per_um3": {"400 to 700 nm": 11, "700 to 1350 nm": 3.3}, "mean_interband_ε2_from_800_to_2500_nm": 41}, "structure": {"cell": {"a": 9.424, "b": 4.514, "c": 8.221, "beta": 126.22}, "sites": [["Nb", "2a", 0, 0, 0], ["Nb", "4i", 0.3346, 0, 0.3249], ["Pt", "4i", 0.0677, 0, 0.394], ["Pt", "4i", 0.2895, 0, 0.9463], ["Al", "4i", 0.3873, 0, 0.7191]], "relaxed_in": "r²SCAN", "starting_structure": "a guess, made by putting other elements into another crystal's structure, and relaxing or resizing it with learned potentials"}, "ground_state": {"method": "r²SCAN", "program": "dft", "energy_above_hull_meV_per_atom": 0, "magnetic_order": "none"}, "notes_on_the_results": {"notes": ["The DFT code found the electrons' ground state again for the spectrum, with its own PAW datasets, at the structure that an earlier build had relaxed. The spectrum's ε₁ includes, at each photon energy, the part from the empty bands above those that are summed, and from the atoms' cores where their datasets allow that.", "The free electrons' plasma energy is 4.27 eV (6.3 at 54° from a, 2.7 at 18° from c and 2.7 along b). The plasmon is given for light polarised in the direction in which the crystal conducts best. That polarisation's ε₁ first rises through zero at 1.08 eV, but with an ε₂ of 49 that is too damped to count as a plasmon. The lowest zero that is sharp, or has little loss, is the plasmon at 16.30 eV.", "For light polarised in the direction in which the crystal conducts best, the ε₂ of the transitions between bands is already over 1 at 0.3 eV, the lowest energy that is looked at, so no onset is given. A clear window, in which it stays under 1 just above the plasmon, is looked for only where the plasmon lies under 5 eV.", "At 633 nm, by axis, ε is −18 + 36i at 56° from a, 5.3 + 28i along b and 5.8 + 27i at 19° from c. Depending on the polarisation, the reflectance runs from 56 to 72%, a contrast of 16 points.", "The absorption of a small sphere of it in water has no strong, clear peak between 0.5 and 5 eV, but rises to 47 μm² per μm³ by 5 eV. The sphere's plasmon needs ε₁ near −3.5 and a small ε₂.", "From 1.50 eV to 2.75 eV, ε₁ is negative for one polarisation and positive for another, and that is the widest of several such stretches. But to count as hyperbolic it has to be larger in size than ε₂ in both, and no such range is 0.05 eV wide. Within that stretch it comes nearest at 1.72 eV, where ε is −18 + 51i at 57° from a and 9.2 + 28i at 21° from c.", "ε₁ only grazes zero at the plasmon of 16.30 eV, so a small change in ε₁ would remove that crossing. At energies just above the plasmon it stays under 0.03, and it turns negative again at 16.79 eV. Its widest positive stretch after that is from 21.61 eV to the spectrum's end, at 24.00 eV."]}, "run_times": {"this_property": ["r²SCAN single point with independent-particle optics (9 atoms, 500 k-points, 79 empty bands, k·p interpolation between 250 of the k-points): 83 s on 16 vCPUs (Intel Xeon)."]}}